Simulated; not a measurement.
{"formula": "La5YAu6", "space_group": "Immm", "property": "plasma frequency and Fermi velocity", "method": {"name": "r²SCAN", "program": "The DFT code and BoltzTraP2 26.3.1", "known_error": "In our tests on 28 metals, its plasma frequencies missed the measured ones by 13% in the median and were mostly too high, most of all in the magnets Fe and FeSn, at 1.7 and 2.6 times the measured."}, "notes": ["BoltzTraP2 interpolated the bands from 5503 irreducible k-points. The sums over the Fermi surface are at 300 K, without spin–orbit coupling. The plasma frequency is Drude's, unscreened. All electrons are taken to have one mean free path λ, which isn't calculated. Correlations that make electrons heavier are left out."], "structure": {"cell": {"a": 5.259, "b": 7.516, "c": 15.861}, "sites": [["La", "2a", 0, 0, 0], ["La", "4i", 0, 0, 0.3281], ["La", "4j", 0.5, 0, 0.1632], ["Y", "2d", 0.5, 0, 0.5], ["Au", "4h", 0, 0.221, 0.5], ["Au", "8l", 0, 0.2645, 0.1584]], "relaxed_in": "r²SCAN", "starting_structure": "a calculated one from the Alexandria database"}, "values": {"plasma_frequency_eV": 4.16, "rms_fermi_velocity_1e5_m_per_s": 5.0, "resistivity_times_mean_free_path_1e-16_ohm_m2": 15.5, "lowest_plasma_frequency_eV": 4.0, "highest_plasma_frequency_eV": 4.35, "resistivity_times_mean_free_path_along_best_axis_1e-16_ohm_m2": 13.9, "resistivity_times_mean_free_path_along_worst_axis_1e-16_ohm_m2": 16.7}, "ground_state": {"method": "r²SCAN", "program": "dft", "energy_above_hull_meV_per_atom": 64, "magnetic_order": "none"}, "notes_on_the_results": {"notes": ["The plasma frequency is 4.35 eV along a, 4.11 along c and 4.00 along b, with a root mean square of 4.16. On their own k-mesh, these sums have 0.69 states per eV and atom at the Fermi level.", "The resistivity times λ is 13.9 × 10⁻¹⁶ Ω m² along a, 16.0 along c and 16.7 along b, with a harmonic mean of 15.5."]}, "run_times": {"this_property": ["r²SCAN single point with band energies, 19 runs (12 atoms, 144 k-points): from 15 s (bands at 112 k-points) to 2.1 min (bands at 786 k-points) on 16 vCPUs, summing to 21 min.", "BoltzTraP2, band interpolation and Boltzmann transport, 5 runs (12 atoms, 9 bands): from 3 s (50 irreducible k-points) to 22 s (2,002 irreducible k-points) on 4 vCPUs (Intel Xeon), summing to 40 s.", "BoltzTraP2, band interpolation and Boltzmann transport (12 atoms, 9 bands, 5,503 irreducible k-points): 97 s on 32 vCPUs (AMD EPYC).", "Together these used 6.4 vCPU-hours."]}}